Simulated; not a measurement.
{"formula": "ScCr2S4", "space_group": "Imma", "property": "electric field gradients and quadrupole couplings", "method": {"name": "r²SCAN", "program": "dft", "known_error": "In our tests on 74 crystals, none a known magnet or with a U, 83 quadrupole couplings lay typically 10% from the measured ones, but small ones can be far off, and in four salts with nearly degenerate d orbitals Fe's Mössbauer splittings were mostly 1.6 to 3 times too large."}, "notes": ["The gradients are for atoms at rest. Vzz is the tensor's principal value of largest size. A coupling is the size of eQVzz/h, for the isotope's tabulated quadrupole moment Q (Stone, IAEA, INDC(NDS)-0833, 2021). A site's number counts its element's sites in the structure's order.", "The gradients are those of the magnetic state, whose order, uneven filling of the orbitals or slight distortion can give a site a gradient or an asymmetry that the structure's symmetry forbids. Where it makes a site's atoms differ, the largest is given. An NQR line leaves out the hyperfine field of that order, which would split it.", "The remaining notes are on the crystal's structure and ground state.", "Without a U, r²SCAN can turn an insulating sulfide or selenide with moments into a metal, as r²SCAN did GaV₄S₈ in our tests, though most such metals had no gap in HSE06 either.", "r²SCAN can give a metal moments that are too large, or that the real one lacks, and can choose the wrong order."], "caution": "Some of these results are doubtful; see the notes after them.", "structure": {"cell": {"a": 7.295, "b": 8.216, "c": 8.662}, "sites": [["Sc", "4e", 0, 0.25, 0.7191], ["Cr", "4a", 0, 0, 0], ["Cr", "4c", 0.25, 0.25, 0.25], ["S", "8h", 0, 0.0589, 0.2673], ["S", "8i", 0.2203, 0.25, 0.9596]], "relaxed_in": "r²SCAN", "starting_structure": "a calculated one from the Alexandria database"}, "values": {"sites": {"Sc": {"Vzz_1e21_V_per_m2": -0.93, "asymmetry": 0.35, "Vzz_axis": "along b (towards a neighbouring S)", "isotope": "45Sc", "quadrupole_coupling_size_MHz": 4.97, "highest_NQR_line_MHz": 1.05}, "Cr1": {"Vzz_1e21_V_per_m2": -1.18, "asymmetry": 0.43, "isotope": "53Cr", "quadrupole_coupling_size_MHz": 4.26, "highest_NQR_line_MHz": 2.19}, "Cr2": {"Vzz_1e21_V_per_m2": -1.64, "asymmetry": 0.98, "isotope": "53Cr", "quadrupole_coupling_size_MHz": 5.94, "highest_NQR_line_MHz": 3.42}, "S1": {"Vzz_1e21_V_per_m2": -1.72, "asymmetry": 0.35, "isotope": "33S", "quadrupole_coupling_size_MHz": 2.88, "highest_NQR_line_MHz": 1.47}, "S2": {"Vzz_1e21_V_per_m2": -3.21, "asymmetry": 0.15, "isotope": "33S", "quadrupole_coupling_size_MHz": 5.39, "highest_NQR_line_MHz": 2.7}}}, "ground_state": {"method": "r²SCAN", "program": "dft", "energy_above_hull_meV_per_atom": 67, "magnetic_order": "ferromagnetic", "kind_of_order_is_decided_in_this_method": false}, "notes_on_the_results": {"notes": ["At Cr1, Cr2, S1 and S2, a coarser mesh of k-points may change the gradient by up to a quarter, or by 0.04 × 10²¹ V/m² where it is small.", "Where the asymmetry is near 1, Vzz's sign and axis say little.", "The remaining notes are on the crystal's structure and ground state.", "The magnetic order is undecided, since the lowest states are too close to rank with confidence."]}, "run_times": {"this_property": ["r²SCAN single point with electric field gradients, 2 runs (14 atoms, spin-polarised): 15 s (7×7×7 k-mesh) and 85 s (9×9×9 k-mesh) on 16 vCPUs (AMD EPYC)."]}}